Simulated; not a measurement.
{"film": "amorphous In–Ga–Zn oxide (In:Ga:Zn = 10:1:1)", "defect": "none", "method": "Plane-wave PAW DFT in VASP 6.6.1, with the potentials In_d, Ga_d_GW, Zn, O and H, at 450 eV, in a periodic amorphous cell of about 72 metal atoms, made self-consistent at the one k-point (¼, ¼, ¼). Each run begins with a rough one in PBEsol, which in a charged cell gives a BRMIX warning, as it starts from neutral atoms. Every run is a single point at a structure that r²SCAN relaxed in our DFT code, in a cell that a learned potential had quenched. The O K edge is the absorption of X-rays by one O's 1s electron, in the dipole approximation, as the mean of three polarisations. The cell is made self-consistent, without spin, with a whole 1s electron or half of one taken from that O and from the cell, in the meta-GGA r²SCAN or LAK. With that density held, the empty levels are found at four special k-points. A line's energy is its level, plus the cost in total energy of the whole hole in the same functional, plus one constant for each method, which puts crystalline ZnO's highest peak at 537.6 eV, the median of seven published spectra, which span 1.1 eV. Lines are Gaussians, 1 eV wide at half height, and there are no vibrations or excitations of a second electron. Everything is for 528 to 548 eV. The edge is where the cross-section first reaches 0.25 Mb, the mean energy is weighted by it, and a peak is a maximum that stands out by 3% of the highest. An initial-state shift is the depth of r²SCAN's 1s level with no hole, less the mean in the perfect cell. The O were drawn at random. In, Ga and Zn count as bonded to O within 2.65, 2.35 and 2.5 Å, and to H within 2.45, 2.2 and 2.25, and H to O within 1.3.", "film's_making": "The film is modelled by 7 cubic, periodic and stoichiometric cells of 177 atoms, with no surface and no hydrogen of their own. A learned potential cooled each from a melt, at 30 K/ps from 1,900 to 700 K, at no pressure. Most compositions were cooled more slowly, but those like this one then tend to crystallise. 1 more of this film's cells was dropped for beginning to crystallise. r²SCAN relaxed the cells to zero pressure, though a cube keeps a shear stress of about 1 GPa, and aged them: it put a vacancy (neutral, and +2) or a proton at each O, or a hydride beside each metal atom, relaxed, undid that and relaxed again, and kept any form that was over 0.04 eV lower with no O–O or metal–metal bond. A wider search can still find lower ones. A sputtered or ALD film isn't made so, and its structure may differ.", "known_errors": "At three sites in r²SCAN with a whole hole, a 3×3×3 mesh in place of the four k-points changed the cross-section by 1% on average, and moved the edge and peaks by at most 0.1 eV, though a faint peak can come or go. No larger cell was tried, and no second code has repeated a spectrum.", "lab_check": "Six measured peaks of crystalline β-Ga₂O₃, In₂O₃ and Mg(OH)₂ were compared with our nearest ones. On the scale that we had fixed beforehand, from the highest peaks of ZnO and MgO, r²SCAN's with a whole hole were 1.0 eV off on average, or 30% of the peaks' spacing, which misses our bar of 15%. That matched different peaks of MgO, so after seeing the spectra we set the scale here on ZnO alone. On it the miss is 0.5 eV (15%) with a whole hole in either functional, which is no fresh test. Half a hole does as well on the oxides, but gives no separate first peak in the hydroxide. The heights weren't checked, and we found no measured spectrum of a film like these or of a defect.", "series": "O K edges: perfect cells of amorphous In–Ga–Zn oxide (In:Ga:Zn = 10:1:1)", "cell": {"name": "cell 5", "atoms": "In60 Ga6 Zn6 O105", "side_Å": 13.35, "film's_density_g/cm³": 6.57}, "atoms": [{"O": "atom 142", "neighbours_(and_how_many_O_each_metal_has)": "In at 2.06 Å (5 O), In at 2.11 Å (5 O), In at 2.15 Å (5 O)", "initial-state_shift_in_r²SCAN_eV": -0.57, "cross-section_in_Mb_at_every_0.5_eV_from_528_eV": {"r²SCAN, whole hole": "0.00 0.00 0.00 0.01 0.04 0.11 0.26 0.45 0.62 0.72 0.78 0.82 0.72 0.55 0.50 0.55 0.59 0.59 0.64 0.74 0.78 0.78 0.69 0.59 0.53 0.47 0.42 0.39 0.40 0.41 0.40 0.40 0.40 0.38 0.37 0.37 0.36 0.35 0.34 0.34 0.35"}, "peaks_in_eV_(and_Mb)": {"r²SCAN, whole hole": "533.5 (0.82), 538.3 (0.79), 542.4 (0.41)", "r²SCAN, half a hole": "533.4 (0.99), 538.2 (0.93)", "LAK, whole hole": "533.5 (0.82), 538.4 (0.75)"}, "edge_eV": {"r²SCAN, whole hole": 530.98, "r²SCAN, half a hole": 530.81, "LAK, whole hole": 530.96}, "mean_energy_eV": {"r²SCAN, whole hole": 538.38, "r²SCAN, half a hole": 538.5, "LAK, whole hole": 538.36}}, {"O": "atom 173", "neighbours_(and_how_many_O_each_metal_has)": "In at 2.08 Å (5 O), In at 2.09 Å (5 O), In at 2.19 Å (5 O), In at 2.39 Å (6 O)", "initial-state_shift_in_r²SCAN_eV": 0.64, "cross-section_in_Mb_at_every_0.5_eV_from_528_eV": {"r²SCAN, whole hole": "0.00 0.00 0.00 0.00 0.00 0.01 0.05 0.15 0.39 0.77 1.07 1.12 0.99 0.73 0.60 0.62 0.69 0.73 0.75 0.80 0.79 0.72 0.61 0.47 0.39 0.35 0.34 0.34 0.32 0.33 0.34 0.32 0.32 0.32 0.31 0.31 0.31 0.35 0.43 0.47 0.44"}, "peaks_in_eV_(and_Mb)": {"r²SCAN, whole hole": "533.3 (1.13), 537.7 (0.81)", "r²SCAN, half a hole": "533.5 (1.21), 537.4 (1.02), 547.1 (0.51)", "LAK, whole hole": "533.4 (1.08), 537.7 (0.77), 547.4 (0.46)"}, "edge_eV": {"r²SCAN, whole hole": 531.75, "r²SCAN, half a hole": 531.59, "LAK, whole hole": 531.7}, "mean_energy_eV": {"r²SCAN, whole hole": 538.25, "r²SCAN, half a hole": 538.35, "LAK, whole hole": 538.25}}, {"O": "atom 152", "neighbours_(and_how_many_O_each_metal_has)": "Zn at 2.06 Å (5 O), In at 2.10 Å (5 O), In at 2.17 Å (6 O), In at 2.19 Å (6 O)", "initial-state_shift_in_r²SCAN_eV": -0.07, "cross-section_in_Mb_at_every_0.5_eV_from_528_eV": {"r²SCAN, whole hole": "0.00 0.00 0.00 0.00 0.01 0.03 0.08 0.19 0.39 0.68 0.91 1.00 0.99 0.91 0.83 0.66 0.47 0.44 0.53 0.59 0.62 0.62 0.56 0.53 0.57 0.61 0.63 0.64 0.63 0.59 0.52 0.43 0.40 0.38 0.35 0.32 0.30 0.28 0.27 0.32 0.36"}, "peaks_in_eV_(and_Mb)": {"r²SCAN, whole hole": "533.7 (1.01), 538.2 (0.63), 541.5 (0.64)", "r²SCAN, half a hole": "533.8 (1.14), 538.0 (0.76), 542.0 (0.78)", "LAK, whole hole": "534.0 (0.95), 538.2 (0.59), 541.4 (0.62)"}, "edge_eV": {"r²SCAN, whole hole": 531.67, "r²SCAN, half a hole": 531.56, "LAK, whole hole": 531.61}, "mean_energy_eV": {"r²SCAN, whole hole": 538.52, "r²SCAN, half a hole": 538.68, "LAK, whole hole": 538.52}}, {"O": "atom 103", "neighbours_(and_how_many_O_each_metal_has)": "In at 2.05 Å (5 O), In at 2.07 Å (6 O), In at 2.12 Å (5 O)", "initial-state_shift_in_r²SCAN_eV": 0.09, "cross-section_in_Mb_at_every_0.5_eV_from_528_eV": {"r²SCAN, whole hole": "0.00 0.00 0.00 0.00 0.00 0.02 0.07 0.19 0.38 0.64 0.95 1.09 1.01 0.89 0.83 0.76 0.67 0.58 0.52 0.50 0.53 0.59 0.59 0.60 0.61 0.56 0.49 0.43 0.37 0.31 0.28 0.27 0.26 0.27 0.31 0.33 0.33 0.34 0.37 0.42 0.46"}, "peaks_in_eV_(and_Mb)": {"r²SCAN, whole hole": "533.5 (1.09), 539.8 (0.61)", "r²SCAN, half a hole": "534.6 (1.12), 539.8 (0.76)", "LAK, whole hole": "533.5 (1.08), 540.0 (0.58)"}, "edge_eV": {"r²SCAN, whole hole": 531.66, "r²SCAN, half a hole": 531.56, "LAK, whole hole": 531.66}, "mean_energy_eV": {"r²SCAN, whole hole": 538.25, "r²SCAN, half a hole": 538.38, "LAK, whole hole": 538.25}}, {"O": "atom 119", "neighbours_(and_how_many_O_each_metal_has)": "In at 2.08 Å (5 O), In at 2.22 Å (5 O), In at 2.25 Å (5 O), In at 2.36 Å (6 O)", "initial-state_shift_in_r²SCAN_eV": 0.32, "cross-section_in_Mb_at_every_0.5_eV_from_528_eV": {"r²SCAN, whole hole": "0.00 0.00 0.00 0.00 0.01 0.05 0.13 0.32 0.64 0.95 1.14 1.15 0.88 0.53 0.37 0.43 0.60 0.76 0.80 0.72 0.59 0.51 0.51 0.55 0.58 0.56 0.48 0.41 0.38 0.36 0.36 0.37 0.38 0.35 0.31 0.28 0.28 0.29 0.32 0.36 0.38"}, "peaks_in_eV_(and_Mb)": {"r²SCAN, whole hole": "533.3 (1.18), 536.9 (0.81), 540.2 (0.58)", "r²SCAN, half a hole": "533.3 (1.43), 536.8 (0.92), 539.9 (0.76)", "LAK, whole hole": "533.2 (1.12), 536.8 (0.79), 540.2 (0.55)"}, "edge_eV": {"r²SCAN, whole hole": 531.36, "r²SCAN, half a hole": 531.24, "LAK, whole hole": 531.28}, "mean_energy_eV": {"r²SCAN, whole hole": 538.07, "r²SCAN, half a hole": 538.15, "LAK, whole hole": 538.04}}, {"O": "atom 166", "neighbours_(and_how_many_O_each_metal_has)": "Ga at 1.89 Å (4 O), In at 2.19 Å (5 O), In at 2.20 Å (5 O), In at 2.51 Å (6 O)", "initial-state_shift_in_r²SCAN_eV": 0.26, "cross-section_in_Mb_at_every_0.5_eV_from_528_eV": {"r²SCAN, whole hole": "0.00 0.00 0.00 0.00 0.00 0.01 0.06 0.16 0.38 0.70 0.88 0.90 0.82 0.70 0.60 0.51 0.61 0.87 1.02 0.96 0.84 0.84 0.84 0.71 0.56 0.48 0.40 0.32 0.29 0.30 0.30 0.31 0.33 0.35 0.34 0.30 0.28 0.28 0.30 0.30 0.31"}, "peaks_in_eV_(and_Mb)": {"r²SCAN, whole hole": "533.3 (0.90), 537.1 (1.03), 538.8 (0.86), 544.7 (0.35)", "r²SCAN, half a hole": "533.2 (0.88), 537.2 (1.12), 538.8 (1.14)", "LAK, whole hole": "533.3 (0.88), 536.9 (1.01), 544.7 (0.35)"}, "edge_eV": {"r²SCAN, whole hole": 531.74, "r²SCAN, half a hole": 531.53, "LAK, whole hole": 531.69}, "mean_energy_eV": {"r²SCAN, whole hole": 538.25, "r²SCAN, half a hole": 538.46, "LAK, whole hole": 538.23}}, {"O": "atom 156", "neighbours_(and_how_many_O_each_metal_has)": "In at 2.15 Å (5 O), In at 2.15 Å (5 O), In at 2.16 Å (5 O), In at 2.26 Å (6 O)", "initial-state_shift_in_r²SCAN_eV": 0.27, "cross-section_in_Mb_at_every_0.5_eV_from_528_eV": {"r²SCAN, whole hole": "0.00 0.00 0.00 0.00 0.00 0.02 0.05 0.14 0.32 0.57 0.83 1.10 1.18 0.95 0.73 0.63 0.58 0.62 0.67 0.68 0.68 0.69 0.68 0.63 0.60 0.55 0.46 0.43 0.41 0.39 0.37 0.36 0.36 0.35 0.36 0.35 0.31 0.27 0.26 0.25 0.27"}, "peaks_in_eV_(and_Mb)": {"r²SCAN, whole hole": "533.8 (1.19), 538.6 (0.69)", "r²SCAN, half a hole": "533.8 (1.18), 536.5 (0.80), 538.6 (0.86)", "LAK, whole hole": "533.9 (1.14), 538.7 (0.66)"}, "edge_eV": {"r²SCAN, whole hole": 531.82, "r²SCAN, half a hole": 531.65, "LAK, whole hole": 531.78}, "mean_energy_eV": {"r²SCAN, whole hole": 538.25, "r²SCAN, half a hole": 538.42, "LAK, whole hole": 538.25}}, {"O": "atom 161", "neighbours_(and_how_many_O_each_metal_has)": "In at 2.09 Å (5 O), In at 2.22 Å (6 O), In at 2.24 Å (6 O), In at 2.25 Å (6 O)", "initial-state_shift_in_r²SCAN_eV": 0.18, "cross-section_in_Mb_at_every_0.5_eV_from_528_eV": {"r²SCAN, whole hole": "0.00 0.00 0.00 0.00 0.00 0.02 0.06 0.17 0.39 0.73 1.08 1.30 1.16 0.85 0.63 0.47 0.40 0.47 0.55 0.61 0.75 0.85 0.80 0.69 0.58 0.46 0.40 0.39 0.37 0.33 0.29 0.25 0.23 0.24 0.28 0.29 0.31 0.33 0.38 0.41 0.41"}, "peaks_in_eV_(and_Mb)": {"r²SCAN, whole hole": "533.6 (1.30), 538.6 (0.86)", "r²SCAN, half a hole": "533.7 (1.36), 538.7 (1.05)", "LAK, whole hole": "533.6 (1.27), 538.6 (0.81)"}, "edge_eV": {"r²SCAN, whole hole": 531.72, "r²SCAN, half a hole": 531.57, "LAK, whole hole": 531.67}, "mean_energy_eV": {"r²SCAN, whole hole": 538.14, "r²SCAN, half a hole": 538.21, "LAK, whole hole": 538.13}}], "mean_spectrum_of_those_atoms": {"cross-section_in_Mb_at_every_0.5_eV_from_528_eV": {"r²SCAN, whole hole": "0.00 0.00 0.00 0.00 0.01 0.03 0.10 0.22 0.44 0.72 0.96 1.06 0.97 0.76 0.64 0.58 0.58 0.63 0.69 0.70 0.70 0.70 0.66 0.60 0.55 0.51 0.45 0.42 0.40 0.38 0.36 0.34 0.33 0.33 0.33 0.32 0.31 0.31 0.33 0.36 0.37", "r²SCAN, half a hole": "0.00 0.00 0.00 0.01 0.03 0.07 0.15 0.27 0.45 0.68 0.95 1.12 1.04 0.88 0.76 0.68 0.70 0.76 0.80 0.83 0.86 0.87 0.83 0.77 0.72 0.64 0.58 0.53 0.50 0.46 0.43 0.41 0.40 0.39 0.38 0.36 0.35 0.36 0.38 0.40 0.41", "LAK, whole hole": "0.00 0.00 0.00 0.00 0.01 0.04 0.11 0.24 0.46 0.72 0.93 1.02 0.94 0.75 0.63 0.57 0.57 0.62 0.66 0.66 0.65 0.66 0.62 0.57 0.53 0.49 0.44 0.41 0.39 0.37 0.35 0.34 0.33 0.33 0.32 0.32 0.31 0.31 0.33 0.36 0.37"}, "peaks_in_eV_(and_Mb)": {"r²SCAN, whole hole": "533.5 (1.06), 538.3 (0.70)", "r²SCAN, half a hole": "533.5 (1.13), 538.3 (0.87)", "LAK, whole hole": "533.5 (1.02), 537.2 (0.66)"}, "edge_eV": {"r²SCAN, whole hole": 531.58, "r²SCAN, half a hole": 531.43, "LAK, whole hole": 531.53}, "mean_energy_eV": {"r²SCAN, whole hole": 538.27, "r²SCAN, half a hole": 538.39, "LAK, whole hole": 538.26}}, "run_times": ["r²SCAN ground state, with core levels and field gradients, in VASP (177 atoms): 831 s on 16 vCPUs (AMD EPYC).", "r²SCAN single point with a core hole, and its absorption at that density, in VASP, 8 runs (177 atoms): 1,844 to 3,748 s each on 16 vCPUs (AMD EPYC, Intel Xeon).", "r²SCAN single point with half a core hole, and its absorption at that density, in VASP, 8 runs (177 atoms): 1,367 to 5,051 s each on 16 vCPUs (AMD EPYC, Intel Xeon).", "LAK single point with a core hole, and its absorption at that density, in VASP, 8 runs (177 atoms): 2,214 to 5,784 s each on 16 vCPUs (AMD EPYC, Intel Xeon).", "LAK ground state, with core levels and field gradients, in VASP (177 atoms): 804 s on 16 vCPUs (Intel Xeon)."]}